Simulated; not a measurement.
{"step": "Si(CH3)(OC(CH3)(CHC(CH3)(O)))* → SiOC(CH3)(CHC(CH3)(O))* + CH3*", "face": "Ni(111)", "about": "Part of a network of reactions for the thermal atomic layer deposition of Ni on itself. The slab was cut from the crystal at rev-vdW-DF2's lattice (a = 3.497 Å), and is 6.1 Å thick, with its lowest 50% of atoms held. It's a magnet in rev-vdW-DF2, with up to 0.7 μB on an atom, and the learned potentials that proposed its structures take no spin. In rev-vdW-DF2's tests of this slab with Cl, CO and an adatom, a finer k-mesh than the energies' moved an energy of adsorption by up to 0.01 eV (0.8%), a wider cell (where the site was the same) by 0.007 eV (0.4%), and more held layers by 0.01 eV (0.6%), where the percentages are of those energies' mean size. r²SCAN+rVV10 makes the clean slab a stronger magnet than rev-vdW-DF2 does (0.81 μB an atom against 0.65), and can stand apart on it: counted from CH₄ and H₂, it puts a C atom 0.48 eV higher, against at most 0.13 on the pure metals without spin.", "method": "Plane-wave PAW DFT in our DFT code. rev-vdW-DF2 made the structures and vibrations, from starts that learned potentials proposed, and r²SCAN+rVV10, optB88-vdW and RPBE are single points on those structures. optB88-vdW is close kin to rev-vdW-DF2, so their agreement shows little, and RPBE has no dispersion, so it binds large fragments too weakly. A star marks what is adsorbed. Each fragment is alone in its cell on a clean face, where a film that grows is crowded and rough. Energies are electronic, with no zero-point energy unless they say so. The slab is Ni64, with its lowest 32 atoms held, in a cell of 0.85 nm² by 22.5 Å, with a dipole correction. Its k-mesh is 2×2 shifted for structures and 3×3 shifted for energies, which are extrapolated from a Gaussian smearing of 0.2 eV. Each energy had a search for lower electronic states. rev-vdW-DF2's also tested for a magnet, and the other methods have spin only where it found one. Wavenumbers are with the slab held still, so by the reduced mass the stretch of a bond to one of its atoms is too low, by up to about half where that atom is much the lighter. Reactants and products are each at their lowest found, and apart, from runs that aren't among those timed here. Atoms count as bonded within 1.22 times the sum of their covalent radii plus 0.1 Å, and hollows of different stacking aren't told apart.", "search": "The learned potential PET-MAD began 18 scans and 40 guesses with the bonds half made, and refined the lowest, which it also tried at 24 other places. Another learned potential climbed from 32 copies of the lowest tops. DFT tried 4 of the lowest paths, and a lower one may exist. Moves between sites and conformers are taken to be faster than the step. One calculator jumped between all these structures, which is the likely cause of any warning on its trajectory's energy.", "known_errors": ["Against 15 barriers of small molecules on Ru, Rh, Ir and NiAl, derived from measurements (three are those of functionals that match molecular beams, one of them RPBE), the mean absolute error was 0.41 eV (46% of the mean size) in rev-vdW-DF2, 0.50 (55%) in r²SCAN+rVV10, 0.35 (39%) in optB88-vdW and 0.16 (18%) in RPBE. On average rev-vdW-DF2 put the 7 from the gas 0.56 eV (77%) too low, the 5 splittings on the surface 0.29 eV (31%) too low and the 3 recombinations 0.28 eV (22%) too high. In rev-vdW-DF2, 29 differences between them of over 0.2 eV (0.87 on average) were 58% off, and 86% had the right sign. So rev-vdW-DF2 missed our pass mark (0.2 eV and 25%, with differences under 50% off and 85% right in sign). RPBE met it. Trends between faces are barely tested. No measured case had a halogen, a precursor or a large ligand, or was on Mo or a silicide.", "A random 162 steps were searched again on PET-MAD alone, about three times as hard and from another seed. In rev-vdW-DF2 its top was over 0.1 eV lower (about 14% of a typical barrier) in 24, and that much higher in 11. Only 10 of the lower ones were converged saddles that lead to the products, and those were at most 0.5 eV lower.", "As a test of the program alone, VASP made r²SCAN+rVV10 single points on the same structures for 1099 steps of smaller fragments without spin. Its barriers differed from our DFT code's by a mean 0.004 eV (0.6% of their mean size), and by at most 0.03."], "outcome": "The top is a saddle that was converged on DFT's forces, with a negative curvature along its mode. DFT relaxations from its two sides gave the structures before and after it. Those could stop at 0.05 eV/Å, so either may be a shelf and no true minimum.", "top_above_the_reactants_eV": {"rev-vdW-DF2": 1.47, "r²SCAN+rVV10": 1.59, "optB88-vdW": 1.43, "RPBE": 1.46, "range": "0.16 eV, 11% of their mean size (0.16 eV without RPBE)"}, "reaction_energy_eV": {"rev-vdW-DF2": 0.61, "r²SCAN+rVV10": 0.65, "optB88-vdW": 0.72, "RPBE": 0.85, "range": "0.24 eV, 34% of their mean size (0.11 eV without RPBE)", "signs": "agree"}, "rates": {"about": "By transition-state theory, at kT/h over the highest in free energy of the top and the two sides, with no tunnelling, diffusion or count of equivalent paths. Where two fragments meet, a constant is per site, and is to be multiplied by both coverages. The adsorbate's atoms vibrate harmonically on a rigid slab, with imaginary modes and those under 50 cm⁻¹ raised to that, which understates the entropy of what is loosely bound.", "°C": [200, 300, 400], "forward": {"rev-vdW-DF2_zero_point_change_to_the_top_eV": -0.05, "rev-vdW-DF2_prefactor_over_the_top_at_300_°C_per_s": "9.0e+12", "log10_rate_constant_per_s": {"rev-vdW-DF2": [-2.3, 0.4, 2.3], "r²SCAN+rVV10": [-3.6, -0.6, 1.4], "optB88-vdW": [-1.8, 0.8, 2.6], "RPBE": [-2.1, 0.6, 2.4], "range": [1.8, 1.4, 1.2], "range_without_RPBE": [1.8, 1.4, 1.2]}}, "backward": {"rev-vdW-DF2_zero_point_change_to_the_top_eV": 0.04, "rev-vdW-DF2_prefactor_over_the_top_at_300_°C_per_s": "3.4e+13", "log10_rate_constant_per_s": {"rev-vdW-DF2": [4.0, 5.7, 6.9], "r²SCAN+rVV10": [3.1, 4.9, 6.2], "optB88-vdW": [5.6, 7.0, 8.0], "RPBE": [6.7, 7.9, 8.8], "range": [3.6, 3.0, 2.6], "range_without_RPBE": [2.5, 2.1, 1.8]}}}, "in_rev-vdW-DF2": {"apart": {"Si(CH3)(OC(CH3)(CHC(CH3)(O)))*": "Si to 3 Ni; C to 1 Ni (×2); C to 2 Ni; O to 2 Ni", "CH3*": "C to 3 Ni", "SiOC(CH3)(CHC(CH3)(O))*": "C to 1 Ni (×3); O to 2 Ni; Si to 4 Ni"}, "along_the_path": {"before": {"eV_against_the_top_on_the_structures_mesh": -1.2, "parting_C1–Si5_Å": 1.88, "bonded": "Si to 3 Ni; C to 1 Ni (×2); O to 2 Ni"}, "top": {"eV_against_the_top_on_the_structures_mesh": 0.0, "parting_C1–Si5_Å": 2.62, "bonded": "C to 1 Ni (×3); Si to 4 Ni; O to 2 Ni"}, "after": {"eV_against_the_top_on_the_structures_mesh": -0.49, "parting_C1–Si5_Å": 4.27, "bonded": "C to 3 Ni; Si to 3 Ni; C to 1 Ni (×2); O to 2 Ni"}}, "at_the_top": {"bonds_to_the_slab_Å": {"C1–Ni(s)": [2.02], "Si5–Ni(s)": [2.11, 2.16, 2.25, 2.81], "C12–Ni(s)": [2.3], "C14–Ni(s)": [1.98], "O19–Ni(s)": [1.99, 2.01]}, "own_bonds_Å": {"Si5–O6": 1.7, "O6–C7": 1.37, "C7–C8": 1.49, "C7–C12": 1.38, "C12–C14": 1.49, "C14–C15": 1.51, "C14–O19": 1.38}, "bader_charge_e": -0.08, "bader_charges_e": {"C1": -0.26, "Si5": 1.38, "O6": -1.35, "C7": 0.51, "C8": 0.03, "C12": -0.09, "C14": 0.45, "C15": 0.03, "O19": -1.0}, "work_function_eV": {"clean": 5.33, "with_it": 4.16}, "d_band_centre_of_the_bonded_atoms_when_clean_eV": -1.46, "moment_of_the_cell_μB": {"clean": 41.45, "with_it": 39.26}, "largest_move_of_a_slab_atom_Å": 0.4, "wavenumbers_cm-1": "140i 75 92 95 107 111 136 166 179 200 210 214 223 277 288 308 361 392 401 487 491 522 570 629 681 706 738 800 883 932 991 1000 1003 1090 1151 1160 1185 1270 1336 1354 1373 1392 1402 1403 1409 1416 1509 2877 2897 2920 2937 2968 2972 2999 3011 3034 3039", "structure_Å": "C1 0.00 0.00 2.33; H2 -0.55 -0.96 2.30; H3 0.79 -0.15 3.08; H4 -0.67 0.81 2.67; Si5 2.20 1.19 1.56; O6 3.10 0.74 2.93; C7 4.47 0.71 2.83; C8 5.13 1.91 3.41; H9 4.91 1.97 4.49; H10 6.22 1.88 3.27; H11 4.74 2.83 2.95; C12 5.16 -0.36 2.30; H13 6.25 -0.29 2.42; C14 4.69 -1.72 1.96; C15 3.69 -2.38 2.89; H16 2.77 -1.79 2.99; H17 3.43 -3.39 2.53; H18 4.15 -2.48 3.90; O19 5.74 -2.55 1.60; Ni(s) 0.45 0.38 0.40; Ni(s) 1.67 2.63 0.03; Ni(s) 2.98 0.33 -0.20; Ni(s) 4.13 2.53 0.02; Ni(s) 5.39 0.42 0.14; Ni(s) 4.10 -1.72 0.07; Ni(s) 5.38 -3.85 0.11; Ni(s) 6.70 -1.75 0.05"}}, "run_times": ["a search for a fragment's poses with the learned potential PET-MAD (83 atoms): 963 s on 16 vCPUs (Intel Xeon).", "a search for a step's saddles with the learned potential PET-MAD (83 atoms): 2,045 s on 16 vCPUs (AMD EPYC).", "rev-vdW-DF2 search for a saddle and its ends in our DFT code, with the learned potential PET-MAD choosing the steps, 2 runs (83 atoms): 1,901 to 4,848 s each on 16 vCPUs (Intel Xeon).", "rev-vdW-DF2 relaxation of a slab in our DFT code (64 atoms): 78 s on 16 vCPUs (AMD EPYC).", "rev-vdW-DF2 single point on a slab in our DFT code, with a search for lower electronic states, 3 runs (64 to 83 atoms): 145 to 305 s each on 16 vCPUs (AMD EPYC, Intel Xeon).", "r²SCAN+rVV10 single point on a slab in our DFT code, with a search for lower electronic states, 2 runs (64 to 83 atoms): 550 to 1,035 s each on 16 vCPUs (AMD EPYC, Intel Xeon).", "optB88-vdW single point on a slab in our DFT code, with a search for lower electronic states, 2 runs (64 to 83 atoms): 158 to 469 s each on 16 vCPUs (AMD EPYC, Intel Xeon).", "RPBE single point on a slab in our DFT code, with a search for lower electronic states, 2 runs (64 to 83 atoms): 142 to 316 s each on 16 vCPUs (AMD EPYC, Intel Xeon).", "searches for saddles and their ends with a learned potential, and not DFT (83 atoms): 35 s on one shared H100.", "rev-vdW-DF2 force constants of an adsorbate by finite differences in our DFT code, 4 runs (83 atoms): 422 to 2,007 s each on 16 vCPUs (AMD EPYC, Intel Xeon)."]}